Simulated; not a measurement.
{"formula": "CaLaGa3S7", "space_group": "P2_1", "property": "point defect", "of": {"defect": "N on S's site", "site": ["S", "2a", 0.2954, 0.623, 0.7284]}, "method": {"name": "DD-RSH-CAM supercell at one k-point, with the atoms held where r²SCAN left them after a search in PBEsol, and corrected for its size", "program": "VASP 6.6.1, with our DFT code for the band gap and the permittivities, and pydefect 0.10.1 for the correction", "known_error": "Four deep acceptors' levels were 0.4 to 1.2 eV deeper than measured."}, "notes": ["VASP then ran DD-RSH-CAM on four of the defect's structures and on the perfect cell, with the atoms held. Those are the states that were stable in r²SCAN or might become so, and the hybrid hasn't tested any other charge. The valence-band top is the perfect cell's highest level, moved by r²SCAN's step from its k-point to the true top, and the gap of 4.0 eV is DD-RSH-CAM's by our DFT code. DD-RSH-CAM's share of exact exchange falls from 100% at short range to 19% at long range, which is the inverse of the crystal's electronic permittivity, and is half way between at 0.4 Å.", "Each charge's spin was chosen at a k-point that splits degenerate levels, and in PBEsol unless another came close there, so a higher one may be the true one. Only the nearest neighbours are listed, so longer bonds may be left out.", "The remaining notes are on the crystal's structure and ground state.", "The gap in r²SCAN is typically 20 to 30% too narrow, by our tests."], "caution": "Some of these results are doubtful; see the notes after them.", "structure": {"cell": {"a": 6.238, "b": 9.572, "c": 9.63, "beta": 88.98}, "sites": [["Ca", "2a", 0.0386, 0, 0.4218], ["La", "2a", -0.0022, 0.2984, 0.1021], ["Ga", "2a", 0.4534, 0.4969, 0.8986], ["Ga", "2a", 0.4632, 0.7924, 0.5996], ["Ga", "2a", 0.5077, 0.1473, 0.7578], ["S", "2a", 0.184, 0.292, 0.3908], ["S", "2a", 0.1927, 0.0032, 0.1079], ["S", "2a", 0.276, 0.9823, 0.683], ["S", "2a", 0.2497, 0.5739, 0.0856], ["S", "2a", 0.2729, 0.2959, 0.8565], ["S", "2a", 0.2773, 0.7439, 0.4042], ["S", "2a", 0.2954, 0.623, 0.7284]], "relaxed_in": "r²SCAN", "starting_structure": "a calculated one from the Materials Project"}, "values": {"host_band_gap_eV": 3.95, "stable_charges": [1, 0, -1], "further_charges_may_be_stable": true, "transition_levels": [{"charges": "+1/0", "above_valence_band_eV": 0.68, "below_conduction_band_eV": 3.27}, {"charges": "0/-1", "above_valence_band_eV": 0.81, "below_conduction_band_eV": 3.14}]}, "ground_state": {"method": "r²SCAN", "program": "our DFT code", "energy_above_hull_meV_per_atom": 13, "magnetic_order": "none"}, "notes_on_the_results": {"notes": ["Charges from +1 to −1 were calculated, in a supercell of 48 atoms whose images lie 11.4 Å apart. There, at one mean-value k-point, away from Γ, VASP relaxed twelve defect structures with PBEsol, and then, with r²SCAN, the best at each charge that the defect held. A relaxation stops, often at its first step in the second functional, once it is predicted to gain under 4 meV more in the first or 8 meV in the second, and that gain is counted. One that runs out of steps may have up to 50 meV left. The size correction (after Kumagai and Oba) uses a static permittivity of 10.6 to 15.1 by axis. Of three sites it is on the one that is lowest at a charge of −1, by 0.58 and 1.07 eV in PBEsol. Its other charges were started only there, and on another site its levels may differ. Of the seven sites that S has, only three were calculated.", "As the Fermi level rises through the gap, the defect's charge goes from +1 to 0, then −1. (+1/0) lies 0.68 eV above the valence-band top and 3.27 eV below the conduction-band bottom. (0/−1) lies 0.81 eV above the valence-band top and 3.14 eV below the conduction-band bottom.", "Counting from the valence-band top, the study from r²SCAN's energies, in HSE06's gap of 3.3 eV, has (0/−1) at 0.61 eV. That puts (0/−1) 2.72 eV below HSE06's conduction-band bottom. That study's energy at a charge of 0 isn't plain r²SCAN's, whose self-interaction tends to spread a carrier. The trapped hole's energy is taken from its orbital, as calculated in the same structure without that carrier.", "At a charge of −1, it has 2 Ga at 1.90 Å, 1 La at 2.39 Å and 1 Ca at 2.53 Å, where S had 2 Ga at 2.28 Å, 1 Ca at 2.82 Å and 1 La at 2.95 Å, and lies 0.4 Å off the site. At a charge of 0, with one unpaired electron and 60% of the atoms' spin on one S, it has 2 Ga at 1.89 Å, 1 La at 2.38 Å and 1 Ca at 2.53 Å, where S had 2 Ga at 2.28 Å, 1 Ca at 2.82 Å and 1 La at 2.95 Å, and lies 0.4 Å off the site. At a charge of +1, with two unpaired electrons and 59% of the atoms' spin on two S, it has 2 Ga at 1.89 Å, 1 La at 2.36 Å and 1 Ca at 2.51 Å, where S had 2 Ga at 2.28 Å, 1 Ca at 2.82 Å and 1 La at 2.95 Å, and lies 0.4 Å off the site.", "At a charge of 0, DD-RSH-CAM leaves a force of 0.8 eV/Å, net of any in the perfect cell, on an atom, so that state might gain up to some tenths of an eV by relaxing. With self-interaction taken out, the study in r²SCAN traps a hole 0.61 eV from the valence-band top, at a charge of 0. Methods can differ by half an eV or more on such a carrier, even on one structure.", "Much of the conduction-band bottom lies on La, whose 4f levels r²SCAN misplaces, so the defect's levels are less sure than usual.", "No starting structure put a second hole into the first one's distortion, so a state with two may lie lower than any here, which would deepen its level or add one.", "The charge 0 is stable by only 0.07 eV, which is within this method's error, so it may not be stable at all. In the study in r²SCAN, the last hole at a charge of +1 is bound hardly more deeply, if at all, than one that traps itself in the perfect crystal, which gains 0.42 eV with its self-interaction avoided. So it may belong or pass to the host, and that charge may not be stable."]}, "run_times": {"this_property": ["Our DFT code, r²SCAN DFPT permittivity and Born charges with their ground state (24 atoms, 24 k-points, further k-points of its own for the field's response): 40 s on 16 vCPUs (AMD EPYC).", "Our DFT code, RPA@r²SCAN dielectric matrix at one q-point with its ground state (24 atoms, 2 k-points, 2,399 empty bands, 100 eV screening cutoff): 4.3 min on 16 vCPUs (Intel Xeon).", "Our DFT code, DD-RSH-CAM single point (24 atoms, 16 k-points): 3.1 min on 32 vCPUs (Intel Xeon).", "Our DFT code, r²SCAN single point (24 atoms, 16 k-points): 17 s on 4 vCPUs (AMD EPYC).", "Our DFT code, HSE06 single point (24 atoms, 16 k-points): 99 s on 32 vCPUs (AMD EPYC).", "Our DFT code, r²SCAN single point with band energies (24 atoms, 45 k-points, bands at 4 k-points): 13 s on 16 vCPUs (AMD EPYC).", "Our DFT code, r²SCAN DFPT Γ-point phonons, permittivity and Born charges with their ground state (24 atoms, 24 k-points, further k-points of its own for the field's response): 3.7 min on 16 vCPUs (AMD EPYC).", "pydefect, finite-size charge corrections, 22 runs: 2 to 3 s each on 4 vCPUs, summing to 47 s.", "Its runs, timed or not, include those on the perfect crystal, and the semilocal search for the defect's structures."]}}